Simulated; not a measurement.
{"formula": "LaY2ScBi4", "space_group": "P2/m", "property": "plasma frequency and Fermi velocity", "method": {"name": "r²SCAN+rVV10", "program": "The DFT code and BoltzTraP2 26.3.1", "known_error": "In our tests on 28 metals, its plasma frequencies missed the measured ones by 13% in the median and were mostly too high, most of all in the magnets Fe and FeSn, at 1.7 and 2.6 times the measured."}, "notes": ["The sums over the Fermi surface are at 300 K, without spin–orbit coupling. The plasma frequency is Drude's, unscreened. All electrons are taken to have one mean free path λ, which isn't calculated. Correlations that make electrons heavier are left out."], "caution": "Some of these results are doubtful; see the notes after them.", "values": {"plasma_frequency_eV": 1.8, "rms_fermi_velocity_1e5_m_per_s": 5.66, "resistivity_times_mean_free_path_1e-16_ohm_m2": 89.4, "lowest_plasma_frequency_eV": 1.71, "highest_plasma_frequency_eV": 1.95, "resistivity_times_mean_free_path_along_best_axis_1e-16_ohm_m2": 77.1, "resistivity_times_mean_free_path_along_worst_axis_1e-16_ohm_m2": 97.6}, "structure": {"cell": {"a": 7.722, "b": 4.467, "c": 7.737, "beta": 109.47}, "sites": [["La", "1a", 0, 0, 0], ["Y", "1f", 0, 0.5, 0.5], ["Y", "1g", 0.5, 0, 0.5], ["Sc", "1e", 0.5, 0.5, 0], ["Bi", "2m", 0.264, 0, 0.7551], ["Bi", "2n", 0.2633, 0.5, 0.2542]], "relaxed_in": "r²SCAN+rVV10", "starting_structure": "a calculated one from the Alexandria database"}, "ground_state": {"method": "r²SCAN+rVV10", "program": "dft", "energy_above_hull_meV_per_atom": 41, "magnetic_order": "none"}, "notes_on_the_results": {"notes": ["The plasma frequency is 1.95 eV along [10−1], 1.71 along [101] and 1.71 along b, with a root mean square of 1.80. On their own k-mesh, these sums have 0.12 states per eV and atom at the Fermi level.", "The resistivity times λ is 77.1 × 10⁻¹⁶ Ω m² along [10−1], 96.7 along [101] and 97.6 along b, with a harmonic mean of 89.4.", "A check of the slopes at some points suggests that the interpolation makes the plasma frequency about 5% too low.", "The remaining notes are on the crystal's structure and ground state.", "Spin–orbit coupling takes the ground state's density of states at the Fermi level from 0.12 to 0.16 per eV per atom."]}, "run_times": {"this_property": ["r²SCAN+rVV10 single point with band energies, 17 runs (8 atoms, 200 k-points): from 10 s (bands at 91 k-points) to 80 s (bands at 2,330 k-points) on 16 vCPUs (AMD EPYC), summing to 12 min.", "BoltzTraP2, band interpolation and Boltzmann transport, 4 runs (8 atoms, 5 bands): from 3 s (91 irreducible k-points) to 13 s (1,743 irreducible k-points) on 4 vCPUs (AMD EPYC), summing to 24 s.", "BoltzTraP2, band interpolation and Boltzmann transport, 2 runs (8 atoms, 5 bands): 50 s (4,666 irreducible k-points) and 12 min (13,982 irreducible k-points) on 32 vCPUs.", "Together these used 9.9 vCPU-hours."]}}